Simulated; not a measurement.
{"formula": "Ba2ZnF6", "space_group": "I4/mmm", "property": "point defect", "of": {"defect": "interstitial Zn"}, "method": {"name": "r²SCAN supercell at one k-point, searched from several starting structures in PBEsol, corrected for its size, and set against HSE06's band edges", "program": "VASP 6.6.1, with our DFT code for the band edges and the permittivity, and pydefect 0.10.1 for the correction", "known_error": "This sort of defect wasn't checked systematically, but donors' levels deeper than 0.1 eV were 0.4 eV from measured ones on average, and anion vacancies' 0.6 eV; formation energies were 0.5 eV off for Schottky and Frenkel pairs, nearly all in halides, and a like calculation of neutral oxygen vacancies was 0.8 eV off."}, "notes": ["Charges from +2 to −4 were calculated, in a supercell of 81 atoms whose images lie 11.8 Å apart. There, at one mean-value k-point, away from Γ, VASP relaxed 15 defect structures with PBEsol, and then, with r²SCAN, the best at each charge that the defect held. A relaxation stops, often at its first step in the second functional, once it is predicted to gain under 4 meV more in the first or 8 meV in the second, and that gain is counted. One that runs out of steps may have up to 50 meV left. The size correction (after Kumagai and Oba) uses a static permittivity of 14.6 to 15.9 by axis.", "The remaining notes are on the crystal's structure and ground state.", "The gap of a halide in r²SCAN is typically 25 to 35% too narrow, by our tests."], "caution": "Some of these results are doubtful; see the notes after them.", "structure": {"cell": {"a": 4.122, "c": 15.965}, "sites": [["Ba", "4e", 0, 0, 0.3496], ["Zn", "2a", 0, 0, 0], ["F", "4c", 0, 0.5, 0], ["F", "4d", 0, 0.5, 0.25], ["F", "4e", 0, 0, 0.1212]], "relaxed_in": "r²SCAN", "starting_structure": "a calculated one from the Materials Project"}, "values": {"stable_charges": null, "transition_levels": null, "formation_energy_with_fermi_level_at_valence_band_top_eV": null, "formation_energy_with_fermi_level_in_mid_gap_eV": null}, "ground_state": {"method": "r²SCAN", "program": "our DFT code", "energy_above_hull_meV_per_atom": 4, "magnetic_order": "none"}, "notes_on_the_results": {"notes": ["The band edges are HSE06's, by our DFT code, 7.3 eV apart. Aligned by the mean electrostatic potential, HSE06's valence-band top lies 1.30 eV below r²SCAN's, and its conduction-band bottom 0.38 eV above r²SCAN's, whose gap is 5.65 eV with the supercell's settings. Unless it is said below, a deep level stays put while those edges move, so its depth changes by that edge's shift.", "The defect's levels aren't settled, since at a charge of −4 the whole cell rearranged. Started from the same rearrangement, the perfect supercell gains nothing that matters in PBEsol, so the rearrangement is the defect's own, and reaches too far for this cell.", "The study goes on without counting those runs of the defect, so none of the numbers below is settled. As the Fermi level rises through the gap, the defect's charge goes from +2 to 0, then −1, then −2, then −4. (+2/0) lies 4.99 eV above the valence-band top and 2.35 eV below the conduction-band bottom. It takes more than one electron at once (negative U), and there the charge +1 lies 0.63 eV higher. (0/−1) lies 5.37 eV above the valence-band top and 1.96 eV below the conduction-band bottom. (−1/−2) lies 5.54 eV above the valence-band top and 1.79 eV below the conduction-band bottom. (−2/−4) lies 6.17 eV above the valence-band top and 1.17 eV below the conduction-band bottom. It takes more than one electron at once (negative U), and there the charge −3 lies 0.30 eV higher.", "At a charge of +2, it has 5 F at 1.90 to 1.96 Å, and one Ba atom has moved 0.8 Å away from it. At a charge of 0, it has 4 F at 2.60 Å, 4 Zn at 2.87 Å and 2 Ba at 2.97 to 3.00 Å, and one Ba atom has moved 0.7 Å away from it. At a charge of −1, with one unpaired electron and 67% of the atoms' spin on three Zn, it has 1 F at 2.06 Å and 2 Zn at 2.28 Å, and one F atom has moved 2.3 Å away from it. At a charge of −2, it has 1 F at 2.16 Å and 2 Zn at 2.24 to 2.27 Å, and one F atom has moved 2.3 Å away from it. At a charge of −4, it has 4 Zn at 2.34 Å and 2 Ba at 2.90 Å, and 4 F atoms have moved 1.2 Å away from it.", "Formation energy, not settled: 0.96 eV with the Fermi level in mid-gap (−6.38 eV at the valence-band top and −2.49 eV at the conduction-band bottom), under the conditions of growth that favour the defect most, with a chemical potential, counted from the element at 0 K, of 0.00 eV for Zn, in equilibrium with elemental Zn. Under the conditions that favour it least, it costs 5.73 eV more. Where the energy is below zero, the defect would form until it had moved the Fermi level. These energies put the crystal 4 meV per atom above its competing phases of other formulas, which is within the functional's error, so it is taken as level with them, which narrows the chemical potentials' range or fixes them.", "At a charge of −1 the defect can capture a hole from the valence-band top, which frees 5.37 eV. Its luminescence isn't settled, since its levels aren't, so these numbers are only for information. The atoms then rearrange, by 25.1 amu^½ Å in mass-weighted distance, and give 1.69 eV to phonons, so the emission peaks at 3.69 eV. Of that relaxation, 0.60 eV is the correction for the cell's size, mostly for the ions' polarisation beyond it. The motion and its forces are only those within the cell. An atom moves by 1.5 Å or more, so that distance is too long if a like site lies nearer. By the forces that set off that motion, the phonons' mean energy is 39 meV, and so the Huang–Rhys factor is 43. That makes the band 0.60 eV wide at half its height in the cold, and 0.76 eV at 300 K. The two states' parabolas cross 2.0 eV up, which is the classical barrier to capture without light. Any error in HSE06's gap passes into these energies.", "At a charge of −4 at least one starting structure didn't settle, or rearranged the whole cell, and is left out.", "These further numbers aren't settled. Another state at a charge of −4 isn't counted, since the whole cell rearranged. If it is counted, then by r²SCAN's own states, at +2, +1, 0, −1, −2, −3 and −4, (−1/−4) lies 1.84 eV below the conduction-band bottom.", "Each charge's spin was chosen at a k-point that splits degenerate levels, and in PBEsol unless another came close there, so a higher one may be the true one. Only its likeliest places were calculated, so a lower one may have been missed. At a charge of −1 and −2 it has pushed one F so far that it may have taken that atom's site, and left that atom as the interstitial. The two may then cost less apart. Only the nearest neighbours are listed, so longer bonds may be left out.", "Another form of this crystal is 5 meV per atom lower, so this one may be unstable to a distortion that this supercell can't hold."]}, "run_times": {"this_property": ["Our DFT code, r²SCAN single point (9 atoms, 64 k-points): 5 s on 4 vCPUs (AMD EPYC).", "Our DFT code, HSE06 single point with band energies (9 atoms, 75 k-points, bands at 1 k-point): 26 s on 16 vCPUs (AMD EPYC).", "Our DFT code, r²SCAN single point with band energies (9 atoms, 147 k-points, bands at 4 k-points): 6 s on 4 vCPUs (AMD EPYC).", "Our DFT code, r²SCAN DFPT Γ-point phonons, permittivity and Born charges with their ground state (9 atoms, 64 k-points, further k-points of its own for the field's response): 30 s on 4 vCPUs (AMD EPYC).", "pydefect, finite-size charge corrections, 22 runs: 2 to 3 s each on 4 vCPUs (AMD EPYC), summing to 53 s.", "Its runs, timed or not, include those on the perfect crystal, and any on an element, but not those behind its hull of competing phases."]}}